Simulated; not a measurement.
{"formula": "AgAu3Al", "space_group": "P2_1/c", "property": "Bader charges", "method": {"name": "r²SCAN, with Bader's analysis of the density", "program": "our DFT code", "known_error": "In our tests on over 100 crystals, our DFT code's and VASP's mean charges of an element differed by 0.01 e in the median, and by about 0.3 e at most, in perchlorates, where our DFT code's match a calculation with all the electrons."}, "notes": ["Sites are numbered by element in the order of the structure's list, and are given only where an element's atoms differ by 0.05 e or more.", "A Bader charge is not an oxidation state: in a salt it's usually smaller, and in an alloy it also counts how the atoms share the space.", "Our own script averages the atoms' charges, and gives any maximum of the density on a bond between two like atoms of a non-metal or metalloid to those atoms.", "Electrons between the atoms, as in an electride, count as an atom's unless the density has a maximum there.", "The values leave out spin–orbit coupling."], "structure": {"cell": {"a": 7.216, "b": 6.556, "c": 8.02, "beta": 110.16}, "sites": [["Ag", "4e", 0.2148, 0.0211, 0.2307], ["Au", "4e", 0.0657, 0.694, 0.9851], ["Au", "4e", 0.2024, 0.051, 0.8625], ["Au", "4e", 0.3807, 0.1057, 0.6041], ["Al", "4e", 0.4349, 0.708, 0.5722]], "relaxed_in": "r²SCAN", "starting_structure": "a calculated one from the Alexandria database"}, "values": {"mean_charges_e": {"Ag": 0.17, "Au": -0.71, "Al": 1.97}, "charges_of_unlike_sites_e": {"Au1": -0.44, "Au2": -0.68, "Au3": -1.03}, "mean_basin_volumes_Å3": {"Ag": 16.7, "Au": 21.9, "Al": 6.6}}, "ground_state": {"method": "r²SCAN", "program": "our DFT code", "energy_above_hull_meV_per_atom": 52, "magnetic_order": "none"}, "run_times": {"this_property": ["Our DFT code, r²SCAN single point with Bader charges (20 atoms, 256 k-points): 70 s on 16 vCPUs (Intel Xeon)."]}}